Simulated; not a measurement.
{"formula": "TiNiZnAl", "space_group": "F-43m", "property": "Bader charges", "method": {"name": "r²SCAN, with Bader's analysis of the density", "program": "our DFT code", "known_error": "In our tests on over 100 crystals, our DFT code's and VASP's mean charges of an element differed by 0.01 e in the median, and by about 0.3 e at most, in perchlorates, where our DFT code's match a calculation with all the electrons."}, "notes": ["A Bader charge is not an oxidation state: in a salt it's usually smaller, and in an alloy it also counts how the atoms share the space.", "Our own script averages the atoms' charges, and gives any maximum of the density on a bond between two like atoms of a non-metal or metalloid to those atoms.", "Electrons between the atoms, as in an electride, count as an atom's unless the density has a maximum there."], "structure": {"cell": {"a": 5.993}, "sites": [["Ti", "4a", 0, 0, 0], ["Ni", "4c", 0.25, 0.25, 0.25], ["Zn", "4d", 0.75, 0.75, 0.75], ["Al", "4b", 0.5, 0.5, 0.5]], "relaxed_in": "r²SCAN", "starting_structure": "a calculated one from the Open Quantum Materials Database"}, "values": {"mean_charges_e": {"Ti": 1.29, "Ni": -1.59, "Zn": -1.0, "Al": 1.3}, "mean_basin_volumes_Å3": {"Ti": 10.2, "Ni": 18.1, "Zn": 16.7, "Al": 8.8}}, "ground_state": {"method": "r²SCAN", "program": "our DFT code", "energy_above_hull_meV_per_atom": 65, "magnetic_order": "none"}, "run_times": {"this_property": ["Our DFT code, r²SCAN single point with Bader charges (4 atoms, 16×16×16 k-mesh): 12 s on 4 vCPUs (AMD EPYC)."]}}